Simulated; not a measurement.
{"formula": "Ca4Mg3", "space_group": "R-3", "property": "plasma frequency and Fermi velocity", "method": {"name": "r²SCAN", "program": "The DFT code and BoltzTraP2 26.3.1", "known_error": "In our tests on 28 metals, its plasma frequencies missed the measured ones by 13% in the median and were mostly too high, most of all in the magnets Fe and FeSn, at 1.7 and 2.6 times the measured."}, "notes": ["BoltzTraP2 interpolated the bands from 5748 irreducible k-points. The sums over the Fermi surface are at 300 K, without spin–orbit coupling. The plasma frequency is Drude's, unscreened. All electrons are taken to have one mean free path λ, which isn't calculated. Correlations that make electrons heavier are left out."], "structure": {"cell": {"a": 15.079, "c": 7.01}, "sites": [["Ca", "3a", 0, 0, 0], ["Ca", "3b", 0, 0, 0.5], ["Ca", "18f", 0.0507, 0.2488, 0.1722], ["Mg", "18f", 0.0486, 0.2325, 0.6768]], "relaxed_in": "r²SCAN", "starting_structure": "a calculated one from the Alexandria database"}, "values": {"plasma_frequency_eV": 3.57, "rms_fermi_velocity_1e5_m_per_s": 4.22, "resistivity_times_mean_free_path_1e-16_ohm_m2": 17.6, "lowest_plasma_frequency_eV": 3.54, "highest_plasma_frequency_eV": 3.63, "resistivity_times_mean_free_path_along_best_axis_1e-16_ohm_m2": 17.4, "resistivity_times_mean_free_path_along_worst_axis_1e-16_ohm_m2": 17.7}, "ground_state": {"method": "r²SCAN", "program": "dft", "energy_above_hull_meV_per_atom": 35, "magnetic_order": "none"}, "notes_on_the_results": {"notes": ["The plasma frequency is 3.54 eV in the ab plane and 3.63 along c, with a root mean square of 3.57. On their own k-mesh, these sums have 0.90 states per eV and atom at the Fermi level.", "The resistivity times λ is 17.7 × 10⁻¹⁶ Ω m² in the ab plane and 17.4 along c, with a harmonic mean of 17.6."]}, "run_times": {"this_property": ["r²SCAN single point with band energies, 13 runs (14 atoms, 112 k-points): from 11 s (bands at 32 k-points) to 1.8 min (bands at 1,853 k-points) on 16 vCPUs (AMD EPYC), summing to 9.8 min.", "BoltzTraP2, band interpolation and Boltzmann transport, 5 runs (14 atoms, 10 bands): from 3 s (32 irreducible k-points) to 17 s (1,853 irreducible k-points) on 4 vCPUs (Intel Xeon), summing to 32 s.", "BoltzTraP2, band interpolation and Boltzmann transport (14 atoms, 10 bands, 5,748 irreducible k-points): 2.5 min on 32 vCPUs (AMD EPYC).", "Together these used 4.0 vCPU-hours."]}}